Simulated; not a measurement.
{"formula": "MgFe4(PO4)4", "space_group": "P-1", "property": "band gap", "method": {"name": "HSE06, without phonons or spin–orbit coupling", "program": "dft", "known_error": "In our tests on 44 magnetic insulators of 3d metals, HSE06 missed the measured gap, mostly an edge of absorption, by 0.7 eV on average, and was usually too wide."}, "notes": ["Coordinates of k are in the reciprocal axes of the conventional cell.", "The remaining notes are on the crystal's structure and ground state.", "r²SCAN+U can choose the wrong magnetic order, or give one to a crystal that really has none."], "structure": {"cell": {"a": 5.126, "b": 8.257, "c": 8.671, "alpha": 85.71, "beta": 89.14, "gamma": 77.56}, "sites": [["Mg", "1a", 0, 0, 0], ["Fe", "2i", 0.1239, 0.635, 0.0632], ["Fe", "2i", 0.4448, 0.808, 0.5237], ["P", "2i", 0.1113, 0.1974, 0.6409], ["P", "2i", 0.4046, 0.2396, 0.1197], ["O", "2i", 0.0401, 0.172, 0.8116], ["O", "2i", 0.1409, 0.7447, 0.4564], ["O", "2i", 0.2563, 0.1022, 0.117], ["O", "2i", 0.2408, 0.3996, 0.0265], ["O", "2i", 0.2978, 0.3192, 0.6151], ["O", "2i", 0.2865, 0.0373, 0.5773], ["O", "2i", 0.315, 0.7991, 0.9541], ["O", "2i", 0.4336, 0.2933, 0.2844]], "relaxed_in": "r²SCAN+U (U = 2.5 eV on Fe)", "starting_structure": "a calculated one from the Alexandria database"}, "values": {"band_gap_eV": 2.46, "gap_type": "indirect, but nearly direct", "valence_top_at": "zone-boundary point k = (0.5, 0, 0)", "conduction_bottom_at": "Γ", "least_direct_gap_eV": 2.47, "least_direct_gap_at": "Γ", "sizes_of_the_largest_moments_within_atomic_spheres_μB": {"Fe": 3.89, "O": 0.12}}, "ground_state": {"method": "r²SCAN+U", "program": "dft", "energy_above_hull_meV_per_atom": 86, "band_gap_eV": 1.76, "magnetic_order": "antiferromagnetic"}, "run_times": {"this_property": ["HSE06 single point with band energies (25 atoms, 24 k-points, bands at 4 k-points, spin-polarised): 1.9 min on 16 vCPUs (AMD EPYC)."]}}